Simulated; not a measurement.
{"formula": "VFe4Pd5", "space_group": "P4/mmm", "property": "plasma frequency and Fermi velocity", "method": {"name": "r²SCAN", "program": "The DFT code and BoltzTraP2 26.3.1", "known_error": "In our tests on 28 metals, its plasma frequencies missed the measured ones by 13% in the median and were mostly too high, most of all in the magnets Fe and FeSn, at 1.7 and 2.6 times the measured."}, "notes": ["BoltzTraP2 interpolated the bands from 1458 irreducible k-points. The sums over the Fermi surface are at 300 K, without spin–orbit coupling. The plasma frequency is Drude's, unscreened. All electrons are taken to have one mean free path λ, which isn't calculated. Correlations that make electrons heavier are left out.", "These are the figures of the magnetic order that is given, and can change much with that order.", "The remaining notes are on the crystal's structure and ground state.", "r²SCAN puts the magnetic metals Cr, Fe and Co too low in energy beside many of their compounds, so one that has been made can seem unstable, most of all where that element is among its competing phases.", "r²SCAN can give a metal moments that are too large, or that the real one lacks, and can choose the wrong order."], "caution": "The crystal's structure or ground state is in some doubt; see the notes after the results.", "structure": {"cell": {"a": 2.698, "c": 18.863}, "sites": [["V", "1a", 0, 0, 0], ["Fe", "2g", 0, 0, 0.2019], ["Fe", "2g", 0, 0, 0.4006], ["Pd", "1d", 0.5, 0.5, 0.5], ["Pd", "2h", 0.5, 0.5, 0.1003], ["Pd", "2h", 0.5, 0.5, 0.3012]], "relaxed_in": "r²SCAN", "starting_structure": "a calculated one from the Alexandria database"}, "values": {"plasma_frequency_eV": 4.51, "rms_fermi_velocity_1e5_m_per_s": 3.86, "resistivity_times_mean_free_path_1e-16_ohm_m2": 10.1, "lowest_plasma_frequency_eV": 2.83, "highest_plasma_frequency_eV": 5.15, "resistivity_times_mean_free_path_along_best_axis_1e-16_ohm_m2": 7.62, "resistivity_times_mean_free_path_along_worst_axis_1e-16_ohm_m2": 28.3}, "ground_state": {"method": "r²SCAN", "program": "dft", "energy_above_hull_meV_per_atom": 57, "magnetic_order": "antiferromagnetic", "kind_of_order_is_decided_in_this_method": false}, "notes_on_the_results": {"notes": ["The plasma frequency is 5.15 eV in the ab plane and 2.83 along c, with a root mean square of 4.51. On their own k-mesh, these sums have 0.72 states per eV and atom at the Fermi level.", "The resistivity times λ is 7.62 × 10⁻¹⁶ Ω m² in the ab plane and 28.3 along c, with a harmonic mean of 10.1.", "The remaining notes are on the crystal's structure and ground state.", "The magnetic order is undecided, since the lowest states are too close to rank with confidence."]}, "run_times": {"this_property": ["r²SCAN single point with band energies, 22 runs (20 atoms, 338 k-points, spin-polarised): from 49 s to 3.1 min (both of those: bands at 130 k-points) on 16 vCPUs, summing to 32 min.", "BoltzTraP2, band interpolation and Boltzmann transport, 5 runs (20 atoms, 52 bands): from 6 s (49 irreducible k-points) to 30 s (1,458 irreducible k-points) on 4 vCPUs (Intel Xeon), summing to 69 s.", "Together these used 8.6 vCPU-hours."]}}